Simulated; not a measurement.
{"formula": "TiNbMnCo", "space_group": "P4mm", "property": "optical response and colour of a metal", "method": {"name": "r²SCAN", "program": "dft", "known_error": "In our tests on 21 metals, its reflectance near 633 nm missed the measured one by 4 percentage points in the median, but by 19 to 28 in copper, TiN and AuAl₂, and in an earlier test by 38 in VN."}, "notes": ["The spectrum is that of independent particles, without local fields or spin–orbit coupling. The free electrons' damping isn't calculated, but taken as 0.1 eV. The transitions between bands are smeared by 0.1 eV, and their lifetimes, which would smooth peaks and dips, are left out.", "A reflectance is a flat surface's at normal incidence, and the colour is that of its mirror reflection in daylight. They and ε are means over polarisations. The film is free-standing and has that mean ε, and the sunlight is AM1.5G. The sphere is far smaller than the wavelength, and a value for a range is a mean over photon energy.", "These are the figures of the magnetic order that is given, and can change much with that order. The plasma energy and colour can be far off if the moments are false.", "The lowest plasmon is taken as the first energy at which ε₁ rises through zero with an ε₂ under 2, or under 5 if that zero is sharp. The strongest peak of energy loss can lie far higher. Over 8 eV ε₁ often grazes zero, so the plasmon can be many eV wide, and another zero could have counted. Its energy hasn't been tested against measurement.", "The remaining notes are on the crystal's structure and ground state.", "r²SCAN puts the magnetic metals Cr, Fe and Co too low in energy beside many of their compounds, so one that has been made can seem unstable, most of all where that element is among its competing phases.", "r²SCAN can give a metal moments that are too large, or that the real one lacks, and can choose the wrong order."], "values": {"unscreened_plasma_energy_of_free_electrons_eV": 4.13, "polarisation_of_plasmon_and_onset": "none, as they are those of the mean ε", "lowest_plasmon_eV": 16.55, "interband_onset_eV": null, "reflectance_percent": {"450 nm": 60, "550 nm": 56, "633 nm": 56, "650 nm": 56}, "permittivity_at_633_nm": {"ε1": 15, "ε2": 30}, "interband_ε2": {"0.5 eV": 45, "0.75 eV": 20, "1 eV": 23, "1.25 eV": 20, "1.5 eV": 24, "2 eV": 30, "3 eV": 29, "5 eV": 13}, "colour_CIELAB": {"L*": 80, "a*": 0, "b*": -3, "C*": 3}, "sunlight_absorbed_by_an_opaque_piece_percent": 43, "daylight_through_a_10_nm_film_percent": 13, "width_of_hyperbolic_range_eV": 0.0, "absorption_of_a_small_sphere_in_water_um2_per_um3": {"400 to 700 nm": 7.4, "700 to 1350 nm": 3.7}, "mean_interband_ε2_from_800_to_2500_nm": 23}, "structure": {"cell": {"a": 3.03, "c": 5.995}, "sites": [["Ti", "1a", 0, 0, 0], ["Nb", "1a", 0, 0, 0.4903], ["Mn", "1b", 0.5, 0.5, 0.2445], ["Co", "1b", 0.5, 0.5, 0.7528]], "relaxed_in": "r²SCAN", "starting_structure": "a calculated one from the Alexandria database"}, "ground_state": {"method": "r²SCAN", "program": "dft", "energy_above_hull_meV_per_atom": 70, "magnetic_order": "ferromagnetic"}, "notes_on_the_results": {"notes": ["The free electrons' plasma energy is 4.13 eV (4.1 across c and 4.2 along c). The mean ε₁ first rises through zero at 0.84 eV, but with an ε₂ of 23 that is too damped to count as a plasmon. The lowest zero that is sharp, or has little loss, is the plasmon at 16.55 eV.", "Up to 8 eV, the mean ε₂ of the transitions between bands has a local peak of 34 at 2.5 eV. It is already over 1 at 0.3 eV, the lowest energy that is looked at, so no onset is given. A clear window, in which it stays under 1 just above the plasmon, is looked for only where the plasmon lies under 5 eV.", "The absorption of a small sphere of it in water has no strong, clear peak between 0.5 and 5 eV, but rises to 33 μm² per μm³ by 5 eV. The sphere's plasmon needs ε₁ near −3.5 and a small ε₂.", "From 2.77 eV to 2.98 eV, ε₁ is negative for one polarisation and positive for another, and that is the widest of several such stretches. But to count as hyperbolic it has to be larger in size than ε₂ in both, and no such range is 0.05 eV wide. Within that stretch it comes nearest at 2.91 eV, where ε is 1.5 + 30i across c and −1.5 + 29i along c."]}, "run_times": {"this_property": ["r²SCAN single point with independent-particle optics (4 atoms, 3,872 k-points, 968-point k-mesh for the optics, 68 bands, k·p interpolation between the k-points, spin-polarised): 1.8 min on 4 vCPUs (Intel Xeon)."]}}